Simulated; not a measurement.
{"formula": "BiInSnBr6", "space_group": "P-31c", "property": "Bader charges", "method": {"name": "r²SCAN+rVV10, with Bader's analysis of the density", "program": "our DFT code", "known_error": "In our tests on over 100 crystals, our DFT code's and VASP's mean charges of an element differed by 0.01 e in the median, and by about 0.3 e at most, in perchlorates, where our DFT code's match a calculation with all the electrons."}, "notes": ["A Bader charge is not an oxidation state: in a salt it's usually smaller, and in an alloy it also counts how the atoms share the space.", "Our own script averages the atoms' charges, and gives any maximum of the density on a bond between two like atoms of a non-metal or metalloid to those atoms.", "The values leave out spin–orbit coupling.", "The remaining notes are on the crystal's structure and ground state.", "Without spin–orbit coupling, the gap in r²SCAN+rVV10 of a compound of Pb, Bi or Po can be far wider than the real one, as it is in PbTe and Bi₂Te₃.", "With spin–orbit coupling a gap in r²SCAN+rVV10 is usually too narrow, so it needn't be nearer the real one than the gap without."], "structure": {"cell": {"a": 7.457, "c": 13.749}, "sites": [["Bi", "2c", "1/3", "2/3", 0.25], ["In", "2b", 0, 0, 0], ["Sn", "2d", "2/3", "1/3", 0.25], ["Br", "12i", 0.011, 0.367, 0.1269]], "relaxed_in": "r²SCAN+rVV10", "starting_structure": "a calculated one from the Alexandria database"}, "values": {"mean_charges_e": {"Bi": 1.52, "In": 0.79, "Sn": 1.2, "Br": -0.58}, "mean_basin_volumes_Å3": {"Bi": 22.2, "In": 30.9, "Sn": 23.7, "Br": 41.1}}, "ground_state": {"method": "r²SCAN+rVV10", "program": "our DFT code", "energy_above_hull_meV_per_atom": 78, "magnetic_order": "none"}, "notes_on_the_results": {"notes": ["The basins leave out 2% of the cell, where the density is under 0.001 electrons per bohr³."]}, "run_times": {"this_property": ["Our DFT code, r²SCAN+rVV10 single point with Bader charges (18 atoms, 75 k-points): 17 s on 16 vCPUs (Intel Xeon)."]}}